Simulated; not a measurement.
{"formula": "CoAl6Si2", "space_group": "P-62m", "property": "orbital make-up of the electronic states", "method": {"name": "r²SCAN, with Löwdin's projections of the states", "program": "our DFT code", "known_error": "In our tests on 61 crystals, our DFT code and VASP agreed within 0.05 eV on a centre and 1 point on a share nine times in ten, but another choice of orbitals often changes a share by 10 to 60% of itself, and typically moves a centre by 0.1 eV, or by 0.3 for an early metal's d and 0.7 for a metal's p."}, "notes": ["Our DFT code projects the states on free atoms' orbitals, made orthogonal by Löwdin's method, and our own script averages over energy, so counts and shares are approximate.", "A shell's centre is the mean energy of the middle 80% of its filled states, over all its element's atoms, and its marks are the means around their 10% and 90% points. Its count includes its share of the bonds, so a formally empty shell has one too.", "Energies are from the Fermi level, and states are counted down to −12 eV, or −17 for Al 3p and Si 3p. A shell may have gaps between its marks, so its centre is a mean and needn't be a level. Weight in a distant band can pull a mark far out, and the centre too.", "Densities of states are of both spins, and are converged to about 5%, except beside narrow peaks and in dips. Those at the Fermi level are averaged over about 0.1 eV, so beside a steep edge they take in its tail.", "The rest of the states lies in shells that aren't named, such as most elements' outer s, or in no orbital, as between the atoms. Most metals' empty p shells aren't projected on, so their neighbours' counts and shares take in part of that weight.", "The remaining notes are on the crystal's structure and ground state.", "r²SCAN puts the magnetic metals Cr, Fe and Co too low in energy beside many of their compounds, so one that has been made can seem unstable, most of all where that element is among its competing phases."], "values": {"filled_shells": {"Co 3d": {"electrons_per_atom": 8.1, "centre_eV": -2.15, "lower_mark_eV": -3.6, "upper_mark_eV": -1.1}, "Al 3p": {"electrons_per_atom": 2.0, "centre_eV": -4.86, "lower_mark_eV": -10.0, "upper_mark_eV": -1.2}, "Si 3p": {"electrons_per_atom": 3.1, "centre_eV": -3.86, "lower_mark_eV": -7.9, "upper_mark_eV": -1.1}}, "states_at_the_fermi_level_per_eV_per_atom": 0.18, "mean_states_per_eV_per_atom_in_ranges_from_the_fermi_level": {"−1.5 to 0 eV": 0.4, "−0.3 to 0 eV": 0.18, "0 to 0.3 eV": 0.23, "0 to 1.5 eV": 0.35}, "shares_at_the_fermi_level_percent": {"Al 3p": 41, "Si 3p": 18, "Co 3d": 13, "the rest": 28}, "states_at_the_fermi_level_per_eV_per_atom_of_its_element": {"Co 3d": 0.21, "Al 3p": 0.11, "Si 3p": 0.14}}, "structure": {"cell": {"a": 6.548, "c": 3.662}, "sites": [["Co", "1a", 0, 0, 0], ["Al", "3f", 0.3744, 0, 0], ["Al", "3g", 0.755, 0, 0.5], ["Si", "2d", "1/3", "2/3", 0.5]], "relaxed_in": "r²SCAN", "starting_structure": "a calculated one from the Alexandria database"}, "ground_state": {"method": "r²SCAN", "program": "our DFT code", "energy_above_hull_meV_per_atom": 73, "magnetic_order": "none"}, "notes_on_the_results": {"notes": ["Within 1.5 eV of the Fermi level the density of states, per eV and atom and averaged over about 0.1 eV, is highest (0.81) at the lower end of that range. Within 1.5 eV of the Fermi level it is lowest (0.18) at the Fermi level."]}, "run_times": {"this_property": ["Our DFT code, r²SCAN single point with density of states (9 atoms, 360 k-points, 2,592-point k-mesh for the density of states): 15 s on 16 vCPUs (Intel Xeon)."]}}